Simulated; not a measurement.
{"formula": "SrCuSb", "space_group": "P-6m2", "property": "band gap", "method": {"name": "HSE06, without phonons or spin–orbit coupling, but for the values that name the coupling", "program": "dft", "known_error": "In our tests HSE06 closed several narrow gaps, of up to 0.3 eV, and an optical one of 0.75 eV. A zero can also be false where the real crystal has a lower symmetry."}, "caution": "The crystal's structure or ground state is in some doubt; see the notes after the results.", "structure": {"cell": {"a": 4.444, "c": 4.551}, "sites": [["Sr", "1a", 0, 0, 0], ["Cu", "1d", "1/3", "2/3", 0.5], ["Sb", "1f", "2/3", "1/3", 0.5]], "relaxed_in": "r²SCAN+rVV10", "starting_structure": "a calculated one from the Alexandria database"}, "values": {"band_gap_eV": 0.0, "band_gap_with_spin_orbit_eV": 0.0}, "ground_state": {"method": "r²SCAN+rVV10", "program": "dft", "energy_above_hull_meV_per_atom": 36, "band_gap_eV": 0.0, "band_gap_with_spin_orbit_eV": 0.0, "magnetic_order": "none"}, "notes_on_the_results": {"notes": ["The valence and conduction bands overlap, by at least 0.39 eV.", "When HSE06 is made self-consistent with spin–orbit coupling, any gap is still under 0.05 eV.", "The remaining notes are on the crystal's structure and ground state.", "The crystal lies 36 meV per atom above another structure of this formula, one from the Materials Project in space group P6_3/mmc."]}, "run_times": {"this_property": ["HSE06 single point (3 atoms, 6×6×6 k-mesh): 10 s on 16 vCPUs (Intel Xeon).", "HSE06+SOC single point (3 atoms, 6×6×6 k-mesh): 30 s on 16 vCPUs (AMD EPYC).", "Together these used 11 vCPU-minutes."]}}